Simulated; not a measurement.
{"formula": "SnTe", "space_group": "Pm-3m", "property": "barrier to an atom's migration", "of": {"atom": "Sn", "mechanism": "vacancy", "path": "the easiest"}, "method": {"name": "a search for hops in the learned potential PET-MAD, which gave no path to be calculated in r²SCAN+rVV10", "program": "UPET 0.3.1 and ASE 3.30", "known_error": "For vacancies in eight pure metals in our tests, plain r²SCAN missed measured barriers by 0.12 eV on average."}, "notes": ["Within one search, any second potential only recalculates the energies, with no atom moved, and its figures aren't given here.", "The values leave out spin–orbit coupling.", "The remaining notes are on the crystal's structure and ground state.", "A real form can lie above another if it is made at high pressure or temperature. DFT can also misrank two forms, as r²SCAN puts rutile above anatase, and hcp Co above bcc."], "structure": {"cell": {"a": 3.855}, "sites": [["Sn", "1a", 0, 0, 0], ["Te", "1b", 0.5, 0.5, 0.5]], "relaxed_in": "r²SCAN+rVV10", "starting_structure": "a calculated one from the Materials Project"}, "values": {"barrier_eV": null}, "ground_state": {"method": "r²SCAN+rVV10", "program": "dft", "energy_above_hull_meV_per_atom": 286, "magnetic_order": "none"}, "notes_on_the_results": {"notes": ["No barrier is given, since the perfect crystal is unstable in the learned potential PET-MAD: relaxed from small random shifts, its atoms end up to 1.2 Å from their sites, and its energy falls by 124 meV per atom, which is too far for the search to follow hops between those sites. That rests on structures that the potential relaxed and DFT didn't.", "The remaining notes are on the crystal's structure and ground state.", "The crystal lies 286 meV per atom above another structure of this formula, a measured one (COD 4031692) in space group Fm-3m."]}, "run_times": {"this_property": ["The learned potential PET-MAD, relaxations and nudged elastic bands for a vacancy's hops, unfinished (53 atoms): 33 s on 16 vCPUs (AMD EPYC)."]}}